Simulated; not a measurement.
{"formula": "CeCu3Cr4O12", "space_group": "Im-3", "property": "magnetic ground state among collinear orders", "method": {"name": "r²SCAN+U (U = 1 eV on Ce and 1 eV on Cr)", "program": "dft", "known_error": "On oxides and halides with a U in our tests, it told rightly whether a magnet has a net moment or is an antiferromagnet in 158 of 184, missed measured ordered moments by 0.3 μB on average, and gave an order to 10 of 11 that really have none."}, "notes": ["The moments are spins alone, and a site's is that within a sphere whose radius is about 0.4 of its atom's shortest bond.", "The polarisation is averaged over about 0.1 eV.", "Moments that are too large can reverse the polarisation's sign, as they do in iron.", "r²SCAN binds monovalent Cu in oxides too weakly against divalent Cu and the metal, by about 0.1 eV for each Cu atom in our test against measurement. So it makes Cu₂O unstable against CuO and Cu, though the real one is stable."], "caution": "Some of these results are doubtful; see the notes after them.", "values": {"magnetic_order": "ferrimagnetic", "kind_of_order_is_decided_in_this_method": false, "net_moment_μB_per_formula_unit": 0.99, "magnetisation_T": 0.06, "site_moments_μB": {"Ce": 0.04, "Cu": [0.54, 0.17, 0.0], "Cr": [2.22, -2.22], "O": [0.05, 0.01]}, "spin_polarisation_at_fermi_level_percent": 81, "list_of_orders": [{"order": "spins opposed in all of the Cr–Cr pairs at 3.66 Å and none at 5.17 Å", "energy_meV_per_magnetic_atom": -40}, {"order": "the ground state's order (spins opposed in 2/3 of the Cr–Cr pairs at 3.66 Å and 2/3 at 5.17 Å)", "energy_meV_per_magnetic_atom": -37}, {"order": "spins opposed in half of the Cr–Cr pairs at 3.66 Å and half at 5.17 Å", "energy_meV_per_magnetic_atom": -31}, {"order": "spins opposed in 1/3 of the Cr–Cr pairs at 3.66 Å and 2/3 at 5.17 Å", "energy_meV_per_magnetic_atom": -21}, {"order": "parallel spins (0.1 μB on Cu)", "energy_meV_per_magnetic_atom": 0}]}, "structure": {"cell": {"a": 7.302}, "sites": [["Ce", "2a", 0, 0, 0], ["Cu", "6b", 0, 0.5, 0.5], ["Cr", "8c", 0.25, 0.25, 0.25], ["O", "24g", 0, 0.1713, 0.3033]], "relaxed_in": "r²SCAN+U (U = 1 eV on Ce and 1 eV on Cr)", "starting_structure": "a calculated one from the Open Quantum Materials Database"}, "ground_state": {"method": "r²SCAN+U", "program": "dft", "energy_above_hull_meV_per_atom": 1}, "notes_on_the_results": {"notes": ["By their coarse meshes of k-points, the list's energies can be several meV off.", "The magnetic order is undecided, since the lowest states are too close to rank with confidence. One of them has opposed spins and no net moment, and the values are for another. Spins are opposed in half of the Cr–Cu pairs at 3.16 Å and in 2/3 of the Cr–Cr pairs at 3.65 Å.", "This is the lowest state found from 23 collinear starts. The list's distances and energies, per magnetic atom, are from rougher runs with fewer k-points, on the structure relaxed from parallel spins. With the two compared states relaxed and with the full k-points, this state lies 45 meV per magnetic atom below parallel spins. The order that is lowest in the list ends 1.2 meV per magnetic atom above this one. The list leaves out further states, from −31 up. The atoms that count as magnetic here are 1/3 of the Cu and all of the Cr.", "In its magnetic order, a distortion strains the crystal by up to 0.5% and shifts atoms by up to 0.03 Å, which is averaged out in the structure that is given. Before that averaging, 1/3 of Cu has 4 O at 1.90 Å, 1/3 has 4 O at 1.88 Å and 1/3 has 4 O at 1.94 Å.", "The electrons with a U may settle in several states, and this is the lowest that a search found in this cell. A run that starts from free atoms' orbitals, with high parallel spins, ends instead in another metallic state. That lies 8 meV per atom above the lowest state that a search of the orbitals finds, with both on a starting guess that a learned potential had relaxed and DFT hadn't.", "The minority spin has a gap of 0.28 eV, with the Fermi level within 0.05 eV of its upper edge.", "The crystal comes out as a metal with its U, which suits insulators: a U favours moments, and an order of charges or orbitals that would open a gap can be missed."]}}